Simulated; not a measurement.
{"formula": "Sc(Se2O6)(SeO3)", "space_group": "Cc", "property": "electric field gradients and quadrupole couplings", "method": {"name": "r²SCAN", "program": "dft", "known_error": "These runs use's own PAW data, which differ from the ground state's."}, "notes": ["The gradients are for atoms at rest. Vzz is the tensor's principal value of largest size. A coupling is the size of eQVzz/h, for the isotope's tabulated quadrupole moment Q (Stone, IAEA, INDC(NDS)-0833, 2021). A site's number counts its element's sites in the structure's order."], "caution": "Some of these results are doubtful; see the notes after them.", "values": {"sites": {"Sc": {"Vzz_1e21_V_per_m2": 1.73, "asymmetry": 0.54, "Vzz_axis": "at 81° to its shortest bond (to O)", "isotope": "45Sc", "quadrupole_coupling_size_MHz": 9.2, "highest_NQR_line_MHz": 1.91}, "Se1": {"Vzz_1e21_V_per_m2": 10.3, "asymmetry": 0.77}, "Se2": {"Vzz_1e21_V_per_m2": -16.6, "asymmetry": 0.2}, "Se3": {"Vzz_1e21_V_per_m2": -38.2, "asymmetry": 0.6}, "O1": {"Vzz_1e21_V_per_m2": 17.4, "asymmetry": 0.15, "isotope": "17O", "quadrupole_coupling_size_MHz": 10.8, "highest_NQR_line_MHz": 3.22}, "O2": {"Vzz_1e21_V_per_m2": 18.1, "asymmetry": 0.15, "isotope": "17O", "quadrupole_coupling_size_MHz": 11.2, "highest_NQR_line_MHz": 3.34}, "O3": {"Vzz_1e21_V_per_m2": 16.6, "asymmetry": 0.15, "isotope": "17O", "quadrupole_coupling_size_MHz": 10.3, "highest_NQR_line_MHz": 3.06}, "O4": {"Vzz_1e21_V_per_m2": 15.7, "asymmetry": 0.2, "isotope": "17O", "quadrupole_coupling_size_MHz": 9.73, "highest_NQR_line_MHz": 2.89}, "O5": {"Vzz_1e21_V_per_m2": 16.1, "asymmetry": 0.84, "isotope": "17O", "quadrupole_coupling_size_MHz": 9.98, "highest_NQR_line_MHz": 2.71}, "O6": {"Vzz_1e21_V_per_m2": 19.8, "asymmetry": 0.51, "isotope": "17O", "quadrupole_coupling_size_MHz": 12.2, "highest_NQR_line_MHz": 3.51}, "O7": {"Vzz_1e21_V_per_m2": 15.6, "asymmetry": 0.06, "isotope": "17O", "quadrupole_coupling_size_MHz": 9.67, "highest_NQR_line_MHz": 2.9}, "O8": {"Vzz_1e21_V_per_m2": 13.2, "asymmetry": 0.2, "isotope": "17O", "quadrupole_coupling_size_MHz": 8.19, "highest_NQR_line_MHz": 2.44}, "O9": {"Vzz_1e21_V_per_m2": 13.2, "asymmetry": 0.23, "isotope": "17O", "quadrupole_coupling_size_MHz": 8.19, "highest_NQR_line_MHz": 2.43}}}, "structure": {"cell": {"a": 12.219, "b": 8.946, "c": 7.444, "beta": 107.37}, "sites": [["Sc", "4a", 0, 0.2425, 0], ["Se", "4a", 0.1101, 0.4037, 0.6681], ["Se", "4a", 0.2645, 0.0546, 0.2175], ["Se", "4a", 0.381, 0.3879, 0.8461], ["O", "4a", 0.0195, 0.4569, 0.1297], ["O", "4a", 0.09, 0.2837, 0.5011], ["O", "4a", 0.1175, 0.3233, 0.8692], ["O", "4a", 0.141, 0.1424, 0.1819], ["O", "4a", 0.2423, 0.4907, 0.7144], ["O", "4a", 0.2776, 0.0546, 0.9055], ["O", "4a", 0.3652, 0.1847, 0.2717], ["O", "4a", 0.3912, 0.2951, 0.6596], ["O", "4a", 0.4624, 0.4634, 0.3558]], "relaxed_in": "r²SCAN", "starting_structure": "a calculated one from the Alexandria database"}, "ground_state": {"method": "r²SCAN", "program": "dft", "energy_above_hull_meV_per_atom": 86, "magnetic_order": "none"}, "notes_on_the_results": {"notes": ["At Se1, Se2, Se3, O1, O2, O3, O4, O5, O6, O7, O8 and O9, a coarser mesh of k-points may change the gradient by up to a quarter, or by 0.04 × 10²¹ V/m² where it is small.", "Where the asymmetry is near 1, Vzz's sign and axis say little.", "The remaining notes are on the crystal's structure and ground state.", "The ground state's bands, in r²SCAN, touch or overlap only slightly, and that functional can close a real gap."]}, "run_times": {"this_property": ["r²SCAN single point with electric field gradients (26 atoms, 288 k-points): 2.5 min on 4 vCPUs (Intel Xeon).", "r²SCAN single point with electric field gradients on a coarser k-mesh as a check (26 atoms, 144 k-points): 57 s on 4 vCPUs (Intel Xeon).", "Together these used 14 vCPU-minutes."]}}